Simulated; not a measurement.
{"formula": "LaMgPd2Ge2", "space_group": "P-3m1", "property": "orbital make-up of the electronic states", "method": {"name": "r²SCAN, with Löwdin's projections of the states", "program": "our DFT code", "known_error": "In our tests on 61 crystals, our DFT code and VASP agreed within 0.05 eV on a centre and 1 point on a share nine times in ten, but another choice of orbitals often changes a share by 10 to 60% of itself, and typically moves a centre by 0.1 eV, or by 0.3 for an early metal's d and 0.7 for a metal's p."}, "notes": ["Our DFT code projects the states on free atoms' orbitals, made orthogonal by Löwdin's method, and our own script averages over energy, so counts and shares are approximate.", "A shell's centre is the mean energy of the middle 80% of its filled states, over all its element's atoms, and its marks are the means around their 10% and 90% points. Its count includes its share of the bonds, so a formally empty shell has one too.", "Energies are from the Fermi level, and states are counted down to −12 eV, or −17 for La 5d, Ge 4s and Ge 4p. A shell may have gaps between its marks, so its centre is a mean and needn't be a level. Weight in a distant band can pull a mark far out, and the centre too.", "Densities of states are of both spins, and are converged to about 5%, except beside narrow peaks and in dips. Those at the Fermi level are averaged over about 0.1 eV, so beside a steep edge they take in its tail.", "The rest of the states lies in shells that aren't named, such as most elements' outer s, or in no orbital, as between the atoms. Most metals' empty p shells aren't projected on, so their neighbours' counts and shares take in part of that weight.", "The d shell of La is wide enough to take in part of the neighbours' states, so its weight in the filled states and at the Fermi level can be too high.", "The f shell of La is empty in the free atom, so its count is mixed in from other states, and its weight in the filled states and at the Fermi level depends much on the projection."], "values": {"filled_shells": {"La 5d": {"electrons_per_atom": 2.1, "centre_eV": -2.22, "lower_mark_eV": -7.2, "upper_mark_eV": -0.3}, "La 4f": {"electrons_per_atom": 0.2, "centre_eV": -1.62, "lower_mark_eV": -4.9, "upper_mark_eV": -0.2}, "Pd 4d": {"electrons_per_atom": 9.3, "centre_eV": -3.51, "lower_mark_eV": -4.9, "upper_mark_eV": -2.0}, "Ge 4s": {"electrons_per_atom": 1.5, "centre_eV": -8.78, "lower_mark_eV": -9.9, "upper_mark_eV": -3.6}, "Ge 4p": {"electrons_per_atom": 3.1, "centre_eV": -2.83, "lower_mark_eV": -5.2, "upper_mark_eV": -0.5}}, "states_at_the_fermi_level_per_eV_per_atom": 0.5, "mean_states_per_eV_per_atom_in_ranges_from_the_fermi_level": {"−1.5 to 0 eV": 0.49, "−0.3 to 0 eV": 0.51, "0 to 0.3 eV": 0.5, "0 to 1.5 eV": 0.34}, "shares_at_the_fermi_level_percent": {"Ge 4p": 41, "La 5d": 26, "Pd 4d": 20, "La 4f": 3, "Ge 4s": 2, "the rest": 8}, "states_at_the_fermi_level_per_eV_per_atom_of_its_element": {"La 5d": 0.78, "La 4f": 0.098, "Pd 4d": 0.29, "Ge 4s": 0.026, "Ge 4p": 0.61}}, "structure": {"cell": {"a": 4.353, "c": 7.126}, "sites": [["La", "1a", 0, 0, 0], ["Mg", "1b", 0, 0, 0.5], ["Pd", "2d", "1/3", "2/3", 0.3392], ["Ge", "2d", "1/3", "2/3", 0.7213]], "relaxed_in": "r²SCAN", "starting_structure": "a calculated one from the Alexandria database"}, "ground_state": {"method": "r²SCAN", "program": "our DFT code", "energy_above_hull_meV_per_atom": 13, "magnetic_order": "none"}, "notes_on_the_results": {"notes": ["Within 1.5 eV of the Fermi level the density of states, per eV and atom and averaged over about 0.1 eV, is highest (0.74) at −1.05 eV. It stays above half of that from −1.28 to +0.88 eV. Within 1.5 eV of the Fermi level it is lowest (0.15) at +1.30 eV."]}, "run_times": {"this_property": ["Our DFT code, r²SCAN single point with density of states (6 atoms, 500 k-points, 2,601-point k-mesh for the density of states): 11 s on 16 vCPUs (AMD EPYC)."]}}